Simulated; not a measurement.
{"formula": "MnCrSnCl6", "space_group": "Cc", "property": "relaxed structure and formation energy", "method": {"name": "r²SCAN+U+rVV10 (U = 1.7 eV on Mn and 1 eV on Cr)", "program": "dft", "known_error": "On oxides and halides with a U in our tests, it missed measured formation enthalpies by 0.03 eV per atom and volumes by 2% on average. Its competing phases and elements may have used any of our builds. Put on one zero, their energies agreed within 0.13 meV per atom in nine of ten, but about one magnetic run in fifty ended in another state."}, "notes": ["A learned potential took the relaxation's first steps, and DFT finished it. No distortion of lower symmetry was looked for, except any that an order of spins or orbitals brings, so the crystal may be unstable against one.", "The values with spin–orbit coupling rest on a further run, with no atom moved and the spins started along c. All the others leave it out.", "The hull is built from a list of measured and predicted phases of these elements, in the same method. Most of those were relaxed by a learned potential and then loosely by DFT, which in a few left the potential's cell as it was.", "The energies of the metals with a U, and of O₂, F₂ and Cl₂, each have a shift that is fitted to measured formation enthalpies.", "A label such as Cl1 counts that element's sites, in the structure's order.", "Through its 6 Cl, Mn shares edges with 3 Cr, and corners with 6 Sn. Through its 6 Cl, Cr shares edges with 3 Mn, and corners with 6 Sn. Through its 6 Cl, Sn shares corners with 6 Mn and 6 Cr.", "The formation energy is relative to Mn's fitted energy, Cr's fitted energy, grey Sn and Cl₂'s fitted energy.", "Our list of phases has no other structure of this formula, so none was compared.", "In our tests on five chlorides and bromides, the gap in r²SCAN with a U was up to 1.5 eV too narrow.", "r²SCAN+U+rVV10 can choose the wrong magnetic order, or give one to a crystal that really has none.", "With a U, an order of the d orbitals can distort a crystal far more than it really does."], "caution": "Some of these results are doubtful; see the notes after them.", "values": {"formation_energy_eV_per_atom": -1.346, "energy_above_hull_meV_per_atom": 29, "band_gap_eV": 1.62, "gap_is_direct": true, "least_direct_gap_eV": 1.62, "density_g_per_cm3": 3.25, "volume_Å3_per_atom": 24.87, "magnetic_order": "antiferromagnetic", "kind_of_order_is_decided_in_this_method": true, "net_moment_μB_per_formula_unit": 0.0, "formation_energy_with_spin_orbit_eV_per_atom": -1.341, "band_gap_with_spin_orbit_eV": 1.61, "dimensions_of_bonding": 3, "is_polar": true, "nearest_neighbours_Å": {"Cr–Cl": 2.4, "Mn–Cl": 2.5, "Sn–Cl": 2.67}, "neighbours": {"Mn": "6 Cl at 2.50 to 2.62 Å [MnCl₆ octahedron, angles 79 to 98°]", "Cr": "6 Cl (4 at 2.40 to 2.43 and 2 at 2.73 to 2.76 Å) [CrCl₆ octahedron, uneven bonds, angles 84 to 97°]", "Sn": "6 Cl at 2.67 to 3.06 Å [SnCl₆ octahedron, uneven bonds, angles 86 to 94°]", "Cl1, Cl3, Cl4 and Cl5": "1 Cr at 2.40 to 2.43 Å, 1 Mn at 2.51 to 2.62 Å and 1 Sn at 2.80 to 3.06 Å", "Cl2 and Cl6": "1 Mn at 2.50 to 2.55 Å, 1 Sn at 2.67 to 2.70 Å and 1 Cr at 2.73 to 2.76 Å"}, "shortest_distances_of_other_pairs_Å": {"Mn–Cr": 3.73}, "lowest_mixture_of_other_formulas": [{"formula": "CrCl2", "space_group": "Pnnm", "share_of_atoms": 0.333, "formation_energy_eV_per_atom": -1.346, "structure_is_from": "the Materials Project"}, {"formula": "MnCl2", "space_group": "R-3m", "share_of_atoms": 0.333, "formation_energy_eV_per_atom": -1.635, "structure_is_from": "the Materials Project"}, {"formula": "SnCl2", "space_group": "Pnma", "share_of_atoms": 0.333, "formation_energy_eV_per_atom": -1.144, "structure_is_from": "the Materials Project"}], "energy_above_that_mixture_meV_per_atom": 29}, "structure": {"cell": {"a": 6.361, "b": 11.472, "c": 12.279, "beta": 91.97}, "sites": [["Mn", "4a", 0, 0.1638, 0], ["Cr", "4a", 0.0015, 0.1643, 0.5002], ["Sn", "4a", 0.0182, 0.4971, 0.7487], ["Cl", "4a", 0.1426, 0.0066, 0.3974], ["Cl", "4a", 0.1879, 0.3289, 0.3712], ["Cl", "4a", 0.1889, 0.3204, 0.8823], ["Cl", "4a", 0.3228, 0.1805, 0.6101], ["Cl", "4a", 0.3362, 0.1925, 0.111], ["Cl", "4a", 0.3617, 0.4897, 0.63]], "relaxed_in": "r²SCAN+U+rVV10 (U = 1.7 eV on Mn and 1 eV on Cr)", "before_relaxation": {"source": "a calculated one from the Alexandria database", "space_group": "P-31c", "cell": {"a": 6.499, "c": 12.472}, "sites": [["Mn", "2c", "1/3", "2/3", 0.25], ["Cr", "2d", "2/3", "1/3", 0.25], ["Sn", "2b", 0, 0, 0], ["Cl", "12i", 0.005, 0.362, 0.6368]]}}, "notes_on_the_results": {"notes": ["The crystal's relaxation began in space group P-31c with 18 atoms in the primitive cell, and didn't keep that symmetry.", "Occupations of the d shells' natural orbitals, out of 1 for each spin, with U = 1 eV on Cr and 1.7 eV on Mn: Mn, majority 1.00 × 3, 0.99 × 2 and minority 0.10, 0.09, 0.03, 0.02 × 2; Cr, majority 0.99 × 3, 0.97, 0.27 and minority 0.17, 0.09, 0.05, 0.04 × 2.", "The electrons with a U may settle in several states, and this is the lowest that a search found in this cell. The orbitals with a U have less symmetry than the starting structure, and the atoms were free to follow.", "The band gap is direct, at the zone-boundary point k = (0.5, 0.5, 0). The valence bands are as high at a point near k = (0.27, 0.62, −0.5), to within 0.01 eV. Here k is in the reciprocal axes of the conventional cell."]}, "run_times": {"relaxation_and_ground_state": ["The learned potential PET-OMat, first guess at the structure, which DFT may not use (18 atoms): 11 s on 4 vCPUs (AMD EPYC).", "r²SCAN+U+rVV10 single point (18 atoms, 32 k-points, spin-polarised): 2.0 min on 4 vCPUs (Intel Xeon).", "r²SCAN+U+rVV10 search for the lowest filling of the orbitals, 3 runs (18 atoms, spin-polarised, light settings): from 81 s (9 k-points) to 8.7 min (12 k-points) on 4 vCPUs (Intel Xeon), summing to 15 min.", "r²SCAN+U+rVV10 single point, 8 runs (18 atoms, spin-polarised): from 27 s (16 k-points, light settings) to 77 s (32 k-points) on 4 vCPUs (Intel Xeon), summing to 7.2 min.", "r²SCAN+U+rVV10 single point, 17 runs (spin-polarised): from 9 s (18 atoms, 24 k-points) to 1.9 min (18 atoms, 108 k-points) on 16 vCPUs, summing to 9.4 min.", "r²SCAN+U+rVV10 relaxation, 3 runs (18 atoms, spin-polarised): from 15 s (24 k-points, 2 steps) to 83 s (24 k-points, 8 steps) on 16 vCPUs (Intel Xeon), summing to 2.8 min.", "r²SCAN+U+rVV10 single point with band energies, 3 runs (18 atoms, spin-polarised): from 25 s (18 k-points, bands at 16 k-points) to 2.7 min (108 k-points, bands at 139 k-points) on 16 vCPUs (Intel Xeon), summing to 5.1 min.", "r²SCAN+U+rVV10+SOC single point with band energies (18 atoms, 18 k-points, bands at 16 k-points): 49 s on 16 vCPUs (Intel Xeon).", "Together these used 6.5 vCPU-hours."]}}